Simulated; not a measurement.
{"formula": "Zn2InTaN4", "space_group": "Pmn2_1", "property": "spontaneous polarisation and its reversal", "method": {"name": "r²SCAN, by the Berry phase along a path from a relaxed non-polar structure, at 0 K", "program": "The DFT code, with our own scripts for that structure, the path, the branch and the barrier", "known_error": "In our tests on 22 ferroelectric phases, the polarisation at 0 K was typically 28% from the one measured at finite temperature and usually too high, by half or more in all five with barriers under 5 meV per atom. At worst it was 6.6 times the measured one in SrBi₂Ta₂O₉ and 3.5 times in Sn₂P₂S₆, or 1.9 and 2.3 times other published values, which we took up only after seeing those misses. No measurement tests the barrier or the field."}, "notes": ["The polarisation is the change from the reference, a non-polar structure halfway to the reversed crystal, on the one branch that the Berry phase follows over 7 points of a path from there to the crystal, which are interpolated and not relaxed. It is the charge that this route carries, and one that moves other atoms, or turns whole molecules, can give another size or the opposite sign.", "The reference was relaxed with its symmetry held, and is given with its own axes, origin and order of sites.", "The shifts of the crystal's sites run from the reference to the crystal, and are measured from the mean of the N atoms.", "The reference is the top of the path. Another route could be easier.", "The ideal field comes from the path's steepest slope of the energy against the polarisation, with the whole crystal turning over at once. Real crystals switch at far lower fields, by moving the walls between domains, if they don't break down first.", "Of six far references that were found, DFT was given only the two that a learned potential, PET-OMat, chose after relaxing each itself. No value here is the potential's.", "References were sought only in the crystal's primitive cell. An antipolar order that needs a larger cell wasn't tried, and could lie far lower, even below the crystal.", "The values leave out spin–orbit coupling.", "The remaining notes are on the crystal's structure and ground state.", "The gap in r²SCAN is typically 20 to 30% too narrow, by our tests."], "caution": "Some of these results are doubtful; see the notes after them.", "structure": {"cell": {"a": 6.777, "b": 5.769, "c": 5.419}, "sites": [["Zn", "4b", 0.249, 0.1678, 0], ["In", "2a", 0, 0.3282, 0.4992], ["Ta", "2a", 0, 0.6768, 0.0015], ["N", "2a", 0, 0.3522, 0.8986], ["N", "2a", 0, 0.6815, 0.3596], ["N", "4b", 0.2342, 0.8355, 0.8777]], "relaxed_in": "r²SCAN", "starting_structure": "a calculated one from the Alexandria database"}, "values": {"spontaneous_polarisation_μC_per_cm2": 120, "switching_barrier_upper_bound_meV_per_atom": 142, "polar_well_depth_upper_bound_meV_per_atom": 142, "ideal_switching_field_upper_bound_MV_per_cm": 29.0, "its_components_along_the_axes_μC_per_cm2": {"c": 120}, "quanta_between_branches_μC_per_cm2": {"c": 41.0}, "shifts_along_the_polarisation_Å": {"Zn": 0.66, "In": 0.65, "Ta": 0.67, "N1": 0.11, "N2": -0.1, "N3": 0.0}, "reference_band_gap_eV": 1.63, "reference_energy_above_the_crystal_meV_per_atom": 142, "reference_structure": {"space_group": "Pmmn", "origin_choice": 2, "cell": {"a": 4.627, "b": 7.121, "c": 6.112}, "sites": [["Zn", "4e", 0.25, 0.0001, 0.169], ["In", "2a", 0.25, 0.25, 0.6815], ["Ta", "2b", 0.25, 0.75, 0.6771], ["N", "2a", 0.25, 0.25, 0.3284], ["N", "2b", 0.25, 0.75, 0.3501], ["N", "4e", 0.25, 0.5179, 0.8403]]}}, "ground_state": {"method": "r²SCAN", "program": "dft", "energy_above_hull_meV_per_atom": 0, "magnetic_order": "none"}, "notes_on_the_results": {"notes": ["The path has a gap at every point that was calculated.", "The search went on to far references, which take a large shear, or a shift of over 1.2 Å for some atom or 0.56 Å as a root mean square. Their paths' values are printed only for comparison, since a real crystal may well not switch by so long a route.", "A far one, in space group Pmna, lies 318 meV per atom above the crystal. Its unrelaxed path's barrier is 348 meV per atom, and it carries 43.7 μC/cm²."]}, "run_times": {"this_property": ["r²SCAN relaxation, 3 runs (16 atoms, 48 k-points): from 15 s (2 steps) to 37 s (12 steps) on 4 vCPUs, summing to 76 s.", "r²SCAN relaxation, 3 runs (16 atoms): from 7 s (48 k-points, 2 steps) to 32 s (48 k-points, 22 steps) on 16 vCPUs (AMD EPYC), summing to 48 s.", "r²SCAN single point, 2 runs (16 atoms, 200 k-points): 17 to 25 s each on 4 vCPUs.", "r²SCAN single point (16 atoms, 180 k-points): 14 s on 16 vCPUs (AMD EPYC).", "r²SCAN single point with band energies, 2 runs (16 atoms): 8 s (48 k-points, bands at 88 k-points) and 14 s (120 k-points, bands at 139 k-points) on 16 vCPUs (AMD EPYC).", "r²SCAN single point with band energies, 2 runs (16 atoms): 13 s (48 k-points, bands at 11 k-points) and 19 s (120 k-points, bands at 8 k-points) on 4 vCPUs.", "r²SCAN single point with Berry-phase polarisation, 18 runs (16 atoms): from 15 s (210 k-points) to 48 s (294 k-points) on 4 vCPUs, summing to 9.5 min.", "The learned potential PET-OMat, screening of polarisation-switching paths (16 atoms, 6 paths): 35 s on 4 vCPUs (AMD EPYC).", "Together these used 73 vCPU-minutes."]}}